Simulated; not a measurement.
{"formula": "CaGe3Br8", "space_group": "R-3m", "property": "Bader charges", "method": {"name": "r²SCAN+rVV10, with Bader's analysis of the density", "program": "our DFT code", "known_error": "In our tests on over 100 crystals, our DFT code's and VASP's mean charges of an element differed by 0.01 e in the median, and by about 0.3 e at most, in perchlorates, where our DFT code's match a calculation with all the electrons."}, "notes": ["Sites are numbered by element in the order of the structure's list, and are given only where an element's atoms differ by 0.05 e or more.", "A Bader charge is not an oxidation state: in a salt it's usually smaller, and in an alloy it also counts how the atoms share the space.", "Our own script averages the atoms' charges, and gives any maximum of the density on a bond between two like atoms of a non-metal or metalloid to those atoms.", "The remaining notes are on the crystal's structure and ground state.", "The gap of a halide in r²SCAN+rVV10 is typically 25 to 35% too narrow, by our tests."], "values": {"mean_charges_e": {"Ca": 1.54, "Ge": 1.0, "Br": -0.57}, "charges_of_unlike_sites_e": {"Br1": -0.51, "Br2": -0.59}, "mean_basin_volumes_Å3": {"Ca": 13.4, "Ge": 17.7, "Br": 36.5}}, "structure": {"cell": {"a": 8.112, "c": 18.955}, "sites": [["Ca", "3a", 0, 0, 0], ["Ge", "9e", 0.5, 0, 0], ["Br", "6c", 0, 0, 0.2493], ["Br", "18h", 0.1634, 0.8366, 0.5827]], "relaxed_in": "r²SCAN+rVV10", "starting_structure": "a calculated one from the Alexandria database"}, "ground_state": {"method": "r²SCAN+rVV10", "program": "our DFT code", "energy_above_hull_meV_per_atom": 14, "magnetic_order": "none"}, "notes_on_the_results": {"notes": ["The remaining notes are on the crystal's structure and ground state.", "The crystal's relaxation began in space group C2/m with 12 atoms in the primitive cell, and ended within 0.03 Å of the higher symmetry of space group R-3m."]}, "run_times": {"this_property": ["Our DFT code, r²SCAN+rVV10 single point with Bader charges (12 atoms, 120 k-points): 14 s on 16 vCPUs (Intel Xeon)."]}}